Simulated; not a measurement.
{"formula": "Na2Al2Se3S", "space_group": "C2", "property": "relaxed structure and formation energy", "method": {"name": "r²SCAN+rVV10", "program": "dft"}, "notes": ["A learned potential took the relaxation's first steps, and DFT finished it. No distortion of lower symmetry was looked for, except any that an order of spins or orbitals brings, so the crystal may be unstable against one.", "The hull is built from a list of measured and predicted phases of these elements, in the same method. Most of those were relaxed by a learned potential and then loosely by DFT, which in a few left the potential's cell as it was.", "A label such as Se1 counts that element's sites, in the structure's order.", "The formation energy is relative to bcc Na, fcc Al, trigonal Se and orthorhombic S₈.", "Our list of phases has no other structure of this formula, so none was compared.", "The gap in r²SCAN+rVV10 is typically 20 to 30% too narrow, by our tests."], "structure": {"cell": {"a": 11.161, "b": 6.575, "c": 6.498, "beta": 124.13}, "sites": [["Na", "4c", 0.1131, 0, 0.8555], ["Al", "4c", 0.1219, 0.5162, 0.3776], ["Se", "2a", 0, 0.325, 0], ["Se", "4c", 0.2502, 0.2656, 0.6936], ["S", "2b", 0, 0.6949, 0.5]], "relaxed_in": "r²SCAN+rVV10", "before_relaxation": {"source": "a calculated one from the Open Quantum Materials Database", "space_group": "C2", "cell": {"a": 11.548, "b": 6.562, "c": 6.492, "beta": 122.73}, "sites": [["Na", "4c", 0.1177, 0, 0.8593], ["Al", "4c", 0.1213, 0.5187, 0.3773], ["Se", "2a", 0, 0.327, 0], ["Se", "4c", 0.2498, 0.2671, 0.6914], ["S", "2b", 0, 0.696, 0.5]]}}, "values": {"formation_energy_eV_per_atom": -1.259, "energy_above_hull_meV_per_atom": 6, "cohesive_energy_eV_per_atom": 3.88, "band_gap_eV": 3.51, "gap_is_direct": true, "least_direct_gap_eV": 3.51, "density_g_per_cm3": 3.1, "volume_Å3_per_atom": 24.67, "magnetic_order": "none", "dimensions_of_bonding": 3, "is_polar": true, "nearest_neighbours_Å": {"Al–S": 2.25, "Al–Se": 2.38, "Na–S": 2.77}, "neighbours": {"Na": "1 S at 2.77 Å and 3 Se (2 at 2.88 and 1 at 2.89 Å) [NaSSe₃, with angles of 95 to 137°]", "Al": "1 S at 2.25 Å and 3 Se (2 at 2.38 and 1 at 2.39 Å) [AlSSe₃ tetrahedron, angles 103 to 122°]", "Se1": "2 Al at 2.39 Å (116° apart) and 2 Na at 2.89 Å", "Se2": "2 Al at 2.38 Å (116° apart) and 2 Na at 2.88 Å", "S": "2 Al at 2.25 Å (117° apart) and 2 Na at 2.77 Å"}, "shortest_distances_of_other_pairs_Å": {"Na–Na": 3.83, "Al–Al": 3.85, "Na–Al": 3.85}, "lowest_mixture_of_other_formulas": [{"formula": "NaAlSe2", "space_group": "C2/c", "share_of_atoms": 0.5, "formation_energy_eV_per_atom": -1.211, "structure_is_from": "the Materials Project"}, {"formula": "NaAlSeS", "space_group": "Pnma", "share_of_atoms": 0.5, "formation_energy_eV_per_atom": -1.32, "structure_is_from": "our own calculations"}], "energy_above_that_mixture_meV_per_atom": 6}, "notes_on_the_results": {"notes": ["Through its 3 Se and 1 S, Na shares corners with 4 Na (Na–S/Se–Na 85 to 92°) and 8 Al. Through its 3 Se and 1 S, Al shares corners with 8 Na and 4 Al (Al–S/Se–Al 116 to 117°).", "The relaxed crystal is itself among the listed phases, one from OQMD.", "No moments survive from a start with parallel spins.", "The band gap is direct, at Γ."], "on_the_method": {"known_error": "On compounds with a large volume per atom in our tests, it missed measured formation enthalpies by 0.06 eV per atom and volumes by 1.7% on average. Its competing phases and elements may have used any of our builds. Put on one zero, their energies agreed within 0.13 meV per atom in nine of ten, but about one magnetic run in fifty ended in another state."}}, "run_times": {"relaxation_and_ground_state": ["The learned potential PET-MAD, first guess at the structure, which DFT may not use (8 atoms): 18 s on 4 vCPUs (AMD EPYC).", "r²SCAN+rVV10 single point, 2 runs (8 atoms): 31 s (192 k-points) and 39 s (48 k-points, spin-polarised) on 4 vCPUs (Intel Xeon).", "r²SCAN+rVV10 relaxation (8 atoms, 48 k-points, 6 steps): 12 s on 4 vCPUs (AMD EPYC).", "r²SCAN+rVV10 single point with band energies (8 atoms, 48 k-points, bands at 116 k-points): 8 s on 16 vCPUs (Intel Xeon).", "r²SCAN+rVV10 single point with band energies (8 atoms, 48 k-points, bands at 11 k-points): 19 s on 4 vCPUs (Intel Xeon).", "Together these used 10 vCPU-minutes."]}}